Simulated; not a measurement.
{"formula": "SrLa2Mn2O7", "space_group": "I4/mmm", "property": "Bader charges", "method": {"name": "r²SCAN+U (U = 1.7 eV on Mn), with Bader's analysis of the density", "program": "our DFT code", "known_error": "In our tests on over 100 crystals, our DFT code's and VASP's mean charges of an element differed by 0.01 e in the median, and by about 0.3 e at most, in perchlorates, where our DFT code's match a calculation with all the electrons."}, "notes": ["Sites are numbered by element in the order of the structure's list, and are given only where an element's atoms differ by 0.05 e or more.", "A Bader charge is not an oxidation state: in a salt it's usually smaller, and in an alloy it also counts how the atoms share the space.", "Our own script averages the atoms' charges, and gives any maximum of the density on a bond between two like atoms of a non-metal or metalloid to those atoms.", "Electrons between the atoms, as in an electride, count as an atom's unless the density has a maximum there.", "The remaining notes are on the crystal's structure and ground state.", "r²SCAN+U can choose the wrong magnetic order, or give one to a crystal that really has none."], "caution": "The crystal's structure or ground state is in some doubt; see the notes after the results.", "values": {"mean_charges_e": {"Sr": 1.64, "La": 2.1, "Mn": 1.78, "O": -1.34}, "charges_of_unlike_sites_e": {"O1": -1.32, "O2": -1.4, "O3": -1.32}, "mean_basin_volumes_Å3": {"Sr": 16.2, "La": 18.0, "Mn": 7.4, "O": 12.8}}, "structure": {"cell": {"a": 3.895, "c": 20.612}, "sites": [["Sr", "2a", 0, 0, 0], ["La", "4e", 0, 0, 0.1808], ["Mn", "4e", 0, 0, 0.4044], ["O", "2b", 0, 0, 0.5], ["O", "4e", 0, 0, 0.2954], ["O", "8g", 0, 0.5, 0.1023]], "relaxed_in": "r²SCAN+U (U = 1.7 eV on Mn)", "starting_structure": "a guess, made by putting other elements into another crystal's structure, and relaxing or resizing it with learned potentials"}, "ground_state": {"method": "r²SCAN+U", "program": "our DFT code", "energy_above_hull_meV_per_atom": 5, "magnetic_order": "ferromagnetic", "kind_of_order_is_decided_in_this_method": false}, "notes_on_the_results": {"notes": ["The remaining notes are on the crystal's structure and ground state.", "The magnetic order is undecided, since the lowest states are too close to rank with confidence.", "The Mn ions lie on a symmetry axis and, by a rough count from the net moment, may have their d level partly filled, and no run started from a Jahn–Teller distortion that alternates from ion to ion. So r²SCAN+U could have missed a gap that needs such a distortion, or an order of the orbitals or charges.", "The crystal comes out as a metal with its U, which suits insulators: a U favours moments, and an order of charges or orbitals that would open a gap can be missed."]}, "run_times": {"this_property": ["Our DFT code, r²SCAN+U single point with Bader charges (12 atoms, 784 k-points, spin-polarised): 26 s on 16 vCPUs (AMD EPYC)."]}}